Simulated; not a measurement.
{"formula": "RbNa2BO3", "space_group": "Pmmn", "property": "point defect", "of": {"defect": "interstitial O"}, "method": {"name": "DD-RSH-CAM supercell at one k-point, with the atoms held where r²SCAN left them after a search in PBEsol, and corrected for its size", "program": "VASP 6.6.1, with our DFT code for the band gap and the permittivities, and pydefect 0.10.1 for the correction"}, "notes": ["Charges from 0 to −2 were calculated, in a supercell of 56 atoms whose images lie 10.0 Å apart. There, at one mean-value k-point, away from Γ, VASP relaxed nine defect structures with PBEsol, and then, with r²SCAN, the best at each charge that the defect held. A relaxation stops, often at its first step in the second functional, once it is predicted to gain under 4 meV more in the first or 8 meV in the second, and that gain is counted. One that runs out of steps may have up to 50 meV left. The size correction (after Kumagai and Oba) uses a static permittivity of 6.0 to 7.1 by axis.", "Each charge's spin was chosen at a k-point that splits degenerate levels, and in PBEsol unless another came close there, so a higher one may be the true one. Only its likeliest places were calculated, so a lower one may have been missed. Only the nearest neighbours are listed, so longer bonds may be left out.", "In our tests on nine oxides of Zn, Cd or main-group metals, DD-RSH-CAM's gap was always wider than the measured one, by 0.7 eV on average. So this gap may be too wide, and levels may lie nearer one edge or both than is given.", "The remaining notes are on the crystal's structure and ground state.", "The gap in r²SCAN is typically 20 to 30% too narrow, by our tests."], "caution": "Some of these results are doubtful; see the notes after them.", "values": {"host_band_gap_eV": 7.61, "stable_charges": [0, -1, -2], "further_charges_may_be_stable": true, "transition_levels": [{"charges": "0/-1", "above_valence_band_eV": 4.42, "below_conduction_band_eV": 3.19}, {"charges": "-1/-2", "above_valence_band_eV": 5.4, "below_conduction_band_eV": 2.21}]}, "structure": {"origin_choice": 2, "cell": {"a": 5.668, "b": 6.084, "c": 5.526}, "sites": [["Rb", "2a", 0.25, 0.25, 0.1104], ["Na", "4e", 0.25, 0.5187, 0.6343], ["B", "2b", 0.25, 0.75, 0.2133], ["O", "2b", 0.25, 0.75, 0.9639], ["O", "4f", 0.5398, 0.25, 0.655]], "relaxed_in": "r²SCAN", "starting_structure": "a measured one from the Crystallography Open Database"}, "ground_state": {"method": "r²SCAN", "program": "our DFT code", "energy_above_hull_meV_per_atom": 0, "magnetic_order": "none"}, "notes_on_the_results": {"notes": ["VASP then ran DD-RSH-CAM on three of the defect's structures and on the perfect cell, with the atoms held. Those are the states that were stable in r²SCAN or might become so, and the hybrid hasn't tested any other charge. The valence-band top is the perfect cell's highest level, moved by r²SCAN's step from its k-point to the true top, and the gap of 7.6 eV is DD-RSH-CAM's by our DFT code. DD-RSH-CAM's share of exact exchange falls from 100% at short range to 40% at long range, which is the inverse of the crystal's electronic permittivity, and is half way between at 0.4 Å.", "As the Fermi level rises through the gap, the defect's charge goes from 0 to −1, then −2. (0/−1) lies 4.42 eV above the valence-band top and 3.19 eV below the conduction-band bottom. (−1/−2) lies 5.40 eV above the valence-band top and 2.21 eV below the conduction-band bottom. No positive state was found to be stable in the gap.", "Counting from the valence-band top, the study from r²SCAN's energies, in HSE06's gap of 4.9 eV, has (0/−1) at 2.30 eV; (−1/−2) at 3.33 eV. That puts (0/−1) 2.55 eV and (−1/−2) 1.52 eV below HSE06's conduction-band bottom.", "At a charge of −2, it has 1 B at 1.44 Å, and one Rb atom has moved 0.7 Å away from it. At a charge of −1, with one unpaired electron and 91% of the atoms' spin on two O, it has 1 B at 1.50 Å and 2 Na at 2.14 to 2.21 Å, and one O atom has moved 1.0 Å away from it. At a charge of 0, it has 1 B at 1.41 Å and 1 O at 1.46 Å.", "At a charge of 0, DD-RSH-CAM leaves a force of 1.6 eV/Å, net of any in the perfect cell, on an atom, so that state might gain up to some tenths of an eV by relaxing.", "No run was made at a positive charge, since the search stops where PBEsol shows no level of the defect's own for more holes, so such a state isn't ruled out."], "on_the_method": {"known_error": "This sort of defect wasn't checked systematically, but donors' levels deeper than 0.1 eV were 0.4 eV from measured ones on average, and anion vacancies' 0.2 eV."}}, "run_times": {"this_property": ["Our DFT code, r²SCAN DFPT permittivity and Born charges with their ground state (14 atoms, 54 k-points, further k-points of its own for the field's response): 11 s on 16 vCPUs (AMD EPYC).", "Our DFT code, RPA@r²SCAN dielectric matrix at one q-point with its ground state (14 atoms, 2 k-points, 795 empty bands, 150 eV screening cutoff): 14 s on 16 vCPUs (Intel Xeon).", "Our DFT code, DD-RSH-CAM single point (14 atoms, 36 k-points): 18 s on 16 vCPUs (AMD EPYC).", "Our DFT code, r²SCAN single point (14 atoms, 54 k-points): 8 s on 4 vCPUs (AMD EPYC).", "Our DFT code, HSE06 single point (14 atoms, 36 k-points): 22 s on 16 vCPUs (AMD EPYC).", "Our DFT code, r²SCAN single point with band energies (14 atoms, 108 k-points, bands at 4 k-points): 9 s on 4 vCPUs (AMD EPYC).", "Our DFT code, r²SCAN DFPT Γ-point phonons, permittivity and Born charges with their ground state (14 atoms, 54 k-points, further k-points of its own for the field's response): 25 s on 16 vCPUs (AMD EPYC).", "pydefect, finite-size charge corrections, 8 runs: 2 to 3 s each on 4 vCPUs (AMD EPYC), summing to 20 s.", "Its runs, timed or not, include those on the perfect crystal, and the semilocal search for the defect's structures."]}}